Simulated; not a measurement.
{"formula": "Nb2S3", "space_group": "P2_1/m", "property": "orbital make-up of the electronic states", "method": {"name": "r²SCAN, with Löwdin's projections of the states", "program": "our DFT code", "known_error": "In our tests on 61 crystals, our DFT code and VASP agreed within 0.05 eV on a centre and 1 point on a share nine times in ten, but another choice of orbitals often changes a share by 10 to 60% of itself, and typically moves a centre by 0.1 eV, or by 0.3 for an early metal's d and 0.7 for a metal's p."}, "notes": ["Our DFT code projects the states on free atoms' orbitals, made orthogonal by Löwdin's method, and our own script averages over energy, so counts and shares are approximate.", "A shell's centre is the mean energy of the middle 80% of its filled states, over all its element's atoms, and its marks are the means around their 10% and 90% points. Its count includes its share of the bonds, so a formally empty shell has one too.", "Energies are from the Fermi level, and states are counted down to −17 eV. A shell may have gaps between its marks, so its centre is a mean and needn't be a level. Weight in a distant band can pull a mark far out, and the centre too.", "Densities of states are of both spins, and are converged to about 5%, except beside narrow peaks and in dips. Those at the Fermi level are averaged over about 0.1 eV, so beside a steep edge they take in its tail.", "The rest of the states lies in shells that aren't named, such as most elements' outer s, or in no orbital, as between the atoms. Most metals' empty p shells aren't projected on, so their neighbours' counts and shares take in part of that weight."], "caution": "The crystal's structure or ground state is in some doubt; see the notes after the results.", "structure": {"cell": {"a": 6.225, "b": 3.377, "c": 8.883, "beta": 102.77}, "sites": [["Nb", "2e", 0.1207, 0.25, 0.1362], ["Nb", "2e", 0.3145, 0.25, 0.5077], ["S", "2e", 0.5224, 0.25, 0.3031], ["S", "2e", 0.7377, 0.25, 0.0131], ["S", "2e", 0.9625, 0.25, 0.6565]], "relaxed_in": "r²SCAN", "starting_structure": "a calculated one from the Open Quantum Materials Database"}, "values": {"filled_shells": {"Nb 4d": {"electrons_per_atom": 4.1, "centre_eV": -3.22, "lower_mark_eV": null, "upper_mark_eV": -0.5}, "S 3p": {"electrons_per_atom": 4.4, "centre_eV": -4.23, "lower_mark_eV": -6.1, "upper_mark_eV": -2.3}}, "states_at_the_fermi_level_per_eV_per_atom": 0.43, "mean_states_per_eV_per_atom_in_ranges_from_the_fermi_level": {"−1.5 to 0 eV": 0.49, "−0.3 to 0 eV": 0.47, "0 to 0.3 eV": 0.51, "0 to 1.5 eV": 0.39}, "shares_at_the_fermi_level_percent": {"Nb 4d": 79, "S 3p": 18, "the rest": 4}, "states_at_the_fermi_level_per_eV_per_atom_of_its_element": {"Nb 4d": 0.85, "S 3p": 0.13}}, "ground_state": {"method": "r²SCAN", "program": "our DFT code", "energy_above_hull_meV_per_atom": 80, "magnetic_order": "ferromagnetic", "kind_of_order_is_decided_in_this_method": false}, "notes_on_the_results": {"notes": ["Part of Nb 4d lies far down, among the s bands, which pull its lower mark down to −8.9 eV, so that isn't given as a value.", "Within 1.5 eV of the Fermi level the density of states, per eV and atom and averaged over about 0.1 eV, is highest (0.67) at −0.70 eV. It stays above half of that from −1.53 to +0.42 eV. Within 1.5 eV of the Fermi level it is lowest (0.23) at +0.60 eV.", "The remaining notes are on the crystal's structure and ground state.", "The crystal lies 80 meV per atom above another structure of this formula, one from our own calculations in space group P6_322.", "The magnetic order is undecided, since the lowest states are too close to rank with confidence. DFT often gives a metal weak moments that the real one lacks, so this one's may not be real."]}, "run_times": {"this_property": ["Our DFT code, r²SCAN single point with density of states (10 atoms, 264 k-points, 1,672-point k-mesh for the density of states, spin-polarised): 54 s on 16 vCPUs (AMD EPYC)."]}}